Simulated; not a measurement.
{"formula": "Pd8ZnSe2", "space_group": "Cm", "property": "electric field gradients and quadrupole couplings", "method": {"name": "r²SCAN", "program": "dft", "known_error": "In our tests on 74 crystals, 83 quadrupole couplings of various elements lay typically 10% from the measured ones, and within 25% four times in five, though small ones can be far off."}, "notes": ["The gradients are for atoms at rest. Vzz is the tensor's principal value of largest size. A coupling is the size of eQVzz/h, for the isotope's tabulated quadrupole moment Q (Stone, IAEA, INDC(NDS)-0833, 2021). A site's number counts its element's sites in the structure's order."], "caution": "Some of these results are doubtful; see the notes after them.", "values": {"sites": {"Pd1": {"Vzz_1e21_V_per_m2": null}, "Pd2": {"Vzz_1e21_V_per_m2": null}, "Pd3": {"Vzz_1e21_V_per_m2": null}, "Pd4": {"Vzz_1e21_V_per_m2": null}, "Pd5": {"Vzz_1e21_V_per_m2": null}, "Zn": {"Vzz_1e21_V_per_m2": 4.16, "asymmetry": 0.31, "Vzz_axis": "at 72° to its shortest bond (to Pd)", "isotope": "67Zn", "quadrupole_coupling_size_MHz": 12.3, "highest_NQR_line_MHz": 3.62}, "Se": {"Vzz_1e21_V_per_m2": 3.04, "asymmetry": 0.77}}}, "structure": {"cell": {"a": 7.112, "b": 12.616, "c": 4.689, "beta": 125.09}, "sites": [["Pd", "2a", 0, 0, 0], ["Pd", "2a", 0.244, 0, 0.7281], ["Pd", "4b", 0.1144, 0.3865, 0.7743], ["Pd", "4b", 0.3936, 0.1961, 0.0682], ["Pd", "4b", 0.4034, 0.3367, 0.5446], ["Zn", "2a", 0.6372, 0, 0.3049], ["Se", "4b", 0.1928, 0.1613, 0.3738]], "relaxed_in": "r²SCAN", "starting_structure": "a calculated one from the Alexandria database"}, "ground_state": {"method": "r²SCAN", "program": "dft", "energy_above_hull_meV_per_atom": 67, "magnetic_order": "none"}, "notes_on_the_results": {"notes": ["In 10²¹ V/m², Vzz comes out as +3.76 (asymmetry 0.26) at Pd1, −3.33 (asymmetry 0.11) at Pd2, +4.16 (asymmetry 0.52) at Pd3, −4.98 (asymmetry 0.65) at Pd4 and +2.87 (asymmetry 0.54) at Pd5. That isn't given as a value, since it's what is left of large parts that cancel, on which our codes have disagreed.", "At Se, a coarser mesh of k-points may change the gradient by up to a quarter, or by 0.04 × 10²¹ V/m² where it is small."]}, "run_times": {"this_property": ["r²SCAN single point with electric field gradients, 2 runs (11 atoms): 24 s (528 k-points) and 36 s (1,152 k-points) on 16 vCPUs (AMD EPYC)."]}}